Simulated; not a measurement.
{"formula": "YScBr3", "space_group": "C2/m", "property": "relaxed structure and formation energy", "method": {"name": "r²SCAN+rVV10", "program": "dft", "known_error": "On layered crystals in our tests, it missed measured formation enthalpies by 0.08 eV per atom and volumes by 1.9% on average. Its competing phases and elements may have used any of our builds. Put on one zero, their energies agreed within 0.13 meV per atom in nine of ten, but about one magnetic run in fifty ended in another state."}, "notes": ["A learned potential took the relaxation's first steps, and DFT finished it. No distortion of lower symmetry was looked for, except any that an order of spins or orbitals brings, so the crystal may be unstable against one.", "The hull is built from a list of measured and predicted phases of these elements, in the same method. Most of those were relaxed by a learned potential and then loosely by DFT, which in a few left the potential's cell as it was.", "In our tests the cohesive energies of 22 transition metals missed by 0.4 eV per atom on average, and a compound carries its elements' errors in proportion.", "A label such as Br1 counts that element's sites, in the structure's order.", "Our list of phases has no other structure of this formula, so none was compared."], "caution": "Some of these results are doubtful; see the notes after them.", "values": {"formation_energy_eV_per_atom": -1.687, "energy_above_hull_meV_per_atom": 22, "cohesive_energy_eV_per_atom": 4.29, "band_gap_eV": 0.73, "gap_is_direct": false, "least_direct_gap_eV": 0.9, "density_g_per_cm3": 4.37, "volume_Å3_per_atom": 28.36, "magnetic_order": "none", "dimensions_of_bonding": 2, "is_polar": false, "nearest_neighbours_Å": {"Sc–Br": 2.78, "Y–Br": 2.8}, "neighbours": {"Y": "5 Br at 2.80 to 3.00 Å and 4 Sc (2 at 3.57 and 2 at 3.60 Å)", "Sc": "4 Br at 2.78 Å, 1 Sc at 3.01 Å and 4 Y (2 at 3.57 and 2 at 3.60 Å)", "Br1": "2 Sc at 2.78 Å and 1 Y at 2.83 Å", "Br2": "2 Sc at 2.78 Å and 1 Y at 2.80 Å", "Br3": "3 Y (2 at 2.93 and 1 at 3.00 Å)"}, "shortest_distances_of_other_pairs_Å": {"Y–Y": 3.74}, "lowest_mixture_of_other_formulas": [{"formula": "Y2Br5", "space_group": "P2_1/m", "share_of_atoms": 0.7, "formation_energy_eV_per_atom": -2.055, "structure_is_by_analogy": true}, {"formula": "Sc2Br3", "space_group": "C2/m", "share_of_atoms": 0.167, "formation_energy_eV_per_atom": -1.622, "structure_is_from": "Alexandria"}, {"formula": "Sc", "share_of_atoms": 0.133}], "energy_above_that_mixture_meV_per_atom": 22}, "structure": {"cell": {"a": 16.587, "b": 3.738, "c": 10.658, "beta": 120.86}, "sites": [["Y", "4i", 0.1318, 0, 0.2826], ["Sc", "4i", 0.4262, 0, 0.0421], ["Br", "4i", 0.0481, 0, 0.7471], ["Br", "4i", 0.2154, 0, 0.1115], ["Br", "4i", 0.3402, 0, 0.4871]], "relaxed_in": "r²SCAN+rVV10", "before_relaxation": {"source": "a calculated one from the Alexandria database", "space_group": "C2/m", "cell": {"a": 18.155, "b": 3.766, "c": 11.26, "beta": 124.56}, "sites": [["Y", "4i", 0.1331, 0, 0.2802], ["Sc", "4i", 0.4328, 0, 0.0385], ["Br", "4i", 0.0356, 0, 0.7544], ["Br", "4i", 0.2056, 0, 0.1141], ["Br", "4i", 0.3338, 0, 0.4925]]}}, "notes_on_the_results": {"notes": ["Through its 5 Br, Y shares edges with 2 Y, and corners with 2 Y (Y–Br–Y 79°) and 4 Sc. Through its 4 Br, Sc shares edges with 2 Sc, and corners with 4 Y.", "The strongest bonds, judged by their lengths, form layers, and the shortest contact between those is Br–Br at 3.64 Å.", "The formation energy is relative to hcp Y (ferromagnetic in r²SCAN+rVV10, unlike the real metal; the moments lower that metal by about 40 meV per Y atom), hcp Sc (ferromagnetic in r²SCAN+rVV10, unlike the real metal; the moments lower that metal by about 40 meV per Sc atom) and solid Br₂.", "No moments survive from a start with parallel spins.", "The band gap is indirect, from Γ to a point near k = (0, 0.43, 0). The least direct gap lies at a point near k = (0, 0.38, 0). Here k is in the reciprocal axes of the conventional cell.", "At its size, the gap in r²SCAN+rVV10 is typically 20 to 40% too narrow, by our tests, and can be under half the real one."]}, "run_times": {"relaxation_and_ground_state": ["The learned potential PET-MAD, first guess at the structure, which DFT may not use (10 atoms): 19 s on 4 vCPUs (Intel Xeon).", "r²SCAN+rVV10 single point (10 atoms, 36 k-points, spin-polarised): 15 s on 4 vCPUs (Intel Xeon).", "r²SCAN+rVV10 single point (10 atoms, 160 k-points): 5 s on 16 vCPUs (Intel Xeon).", "r²SCAN+rVV10 relaxation, 2 runs (10 atoms): 6 s (144 k-points, 2 steps) and 13 s (81 k-points, 8 steps) on 16 vCPUs (Intel Xeon).", "r²SCAN+rVV10 single point with band energies, 2 runs (10 atoms, 81 k-points): 6 s (bands at 132 k-points) and 9 s (bands at 24 k-points) on 16 vCPUs.", "r²SCAN+rVV10 single point with band energies (10 atoms, 81 k-points, bands at 15 k-points): 21 s on 4 vCPUs (Intel Xeon).", "Together these used 14 vCPU-minutes."]}}